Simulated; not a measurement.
{"formula": "Na3Sn2ClF6", "space_group": "R-3c", "property": "relaxed structure and ground state", "method": {"name": "r²SCAN+D3", "program": "dft", "in_general": "The crystal is relaxed with density functional theory in a plane-wave PAW code, using r²SCAN+D3, with spin. That is r²SCAN, a meta-GGA functional, with the D3(BJ) correction for dispersion forces. DFT starts from a learned potential's guess (PET-MAD or PET-OMat) where that lies near the starting structure, and from the starting structure too where the guess goes far. A few collinear magnetic orders are tried wherever a moment survives, and the relaxation keeps the starting symmetry unless such an order lowers it. All this is at 0 K, for perfectly ordered crystals, without zero-point energy, spin–orbit coupling or a Hubbard U. D3 adds an attraction between pairs of atoms, whose strength goes by their elements and their numbers of neighbours. It is used with Becke–Johnson damping and without its three-body term. D4 has one, but its pair terms differ too, since they depend on charges and have other fitted numbers. In the binding between layers, chains or molecules, that difference outweighed the triples in about half of 38 crystals that we compared. For some elements the pairs' strength can change abruptly with the number of neighbours, which put steps of up to 75 meV per atom in the energies of their measured crystals as we scaled the cells. Such steps turned up with Cr, Mn, Fe, Co, Ni, Ge, Mo, Tc, Ru, Pd, In, Sn, W, Re, Tl and Pb, though seldom with some of them."}, "notes": ["The dispersion term of r²SCAN+D3 can change abruptly with an atom's number of neighbours. As we scaled measured crystals' cells, this put steps of up to 6 meV per atom in the energies of some with Sn. We didn't check this crystal or its elements' references for such a step. One could make its cell and energy wrong."], "values": {"volume_Å3_per_atom": 16.44, "density_g_per_cm3": 3.84, "formation_energy_eV_per_atom": -2.603, "band_gap_eV": 3.58, "least_direct_gap_eV": 3.82, "magnetic_order": "none"}, "structure": {"cell": {"a": 5.681, "c": 42.352}, "sites": [["Na", "6b", 0, 0, 0], ["Na", "12c", 0, 0, 0.1842], ["Sn", "12c", 0, 0, 0.1071], ["Cl", "6a", 0, 0, 0.25], ["F", "36f", 0.0421, 0.418, 0.3065]], "relaxed_in": "r²SCAN+D3", "starting_structure": "a calculated one from the Materials Cloud three-dimensional crystals database, as copied in the data set Massive Atomic Diversity", "before_relaxation": {"space_group": "R-3c", "cell": {"a": 5.726, "c": 43.025}, "sites": [["Na", "6b", 0, 0, 0], ["Na", "12c", 0, 0, 0.1845], ["Sn", "12c", 0, 0, 0.1072], ["Cl", "6a", 0, 0, 0.25], ["F", "36f", 0.0418, 0.4178, 0.3062]]}}, "notes_on_the_results": {"notes": ["Relaxed Na₃Sn₂ClF₆: space group R-3c, 24 atoms in the primitive cell, 16.44 Å³ per atom, 3.84 g/cm³", "Neighbours: Na1 has 6 F at 2.25 Å [NaF₆ octahedron, angles 83 to 97°]. Na2 has 6 F (3 at 2.30 and 3 at 2.43 Å) and 1 Cl at 2.79 Å. Sn has 3 F at 2.08 Å [SnF₃ trigonal pyramid]. Cl has 2 Na at 2.79 Å (180° apart). F has 1 Sn at 2.08 Å and 3 Na (1 at 2.25, 1 at 2.30 and 1 at 2.43 Å). The shortest Na–Sn distance is 3.27 Å, Na–Na 3.36 Å and Sn–Sn 3.85 Å.", "Formation energy: −2.603 eV per atom, from bcc Na (space group Im-3m), grey Sn (space group Fd-3m), Cl₂ molecules and F₂ molecules.", "Magnetism: no moments survive from a start with parallel spins.", "Band gap (r²SCAN+D3): 3.58 eV, indirect, from the zone-boundary point k = (0, 0.5, 1) to a point near k = (0.33, 0.33, 0). The least direct gap is 3.82 eV, at a point near k = (0.28, 0.36, 1). Here k is in the reciprocal axes of the conventional cell."]}, "run_times": {"this_calculation": ["The learned potential PET-MAD, first guess at the structure, which DFT may not use (24 atoms): 10 s on 4 vCPUs (Intel Xeon).", "r²SCAN+D3 single point, 2 runs (24 atoms): 11 s (98 k-points) and 17 s (32 k-points, spin-polarised) on 4 vCPUs (AMD EPYC).", "r²SCAN+D3 relaxation (24 atoms, 32 k-points, 6 steps): 7 s on 16 vCPUs (AMD EPYC).", "r²SCAN+D3 single point with band energies, 3 runs (24 atoms, 32 k-points): from 7 s (bands at 19 k-points) to 15 s (bands at 46 k-points) on 16 vCPUs, summing to 30 s.", "s-dftd3, D3 dispersion energies at several volumes (24 atoms): 1 s on 4 vCPUs (Intel Xeon).", "Together these used 12 vCPU-minutes."]}}